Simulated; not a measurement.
{"formula": "BiCu3S3", "space_group": "P2_12_12_1", "property": "the optical frequencies, with the atoms that move in each", "method": {"name": "lattice dynamics at Γ, starting from the crystal as relaxed in r²SCAN+rVV10", "program": "our DFT code", "run_in": "r²SCAN+rVV10", "as_run": ["Our DFT code calculated the vibrations at Γ from displacements in r²SCAN+rVV10, for the relaxed crystal."], "in_general": "The harmonic frequencies at the zone centre of the primitive cell are calculated in the ground state's own method and magnetic order, for a metal or an insulator. They leave out the longitudinal shift, anharmonicity and the rest of the zone, so they can't show that a crystal is stable. Against 15 or more crystals' measurements, r²SCAN's and HSE06's highest frequency was typically 2 or 3% off, more if soft. Our DFT code gives the force constants, or VASP the forces on displaced atoms, from which our own scripts take them. The scripts impose the crystal's symmetry and the acoustic sum rule, and find the modes."}, "notes": ["Our DFT code calculated the vibrations at Γ from displacements in r²SCAN+rVV10, for the relaxed crystal."], "structure": {"cell": {"a": 6.608, "b": 7.493, "c": 10.51}, "sites": [["Bi", "4a", 0.125, 0.1805, 0.2596], ["Cu", "4a", 0.0259, 0.5509, 0.5435], ["Cu", "4a", 0.0574, 0.1868, 0.5993], ["Cu", "4a", 0.1239, 0.3662, 0.9162], ["S", "4a", 0.095, 0.8083, 0.4264], ["S", "4a", 0.1053, 0.821, 0.0657], ["S", "4a", 0.1207, 0.5518, 0.7477]], "relaxed_in": "r²SCAN+rVV10", "starting_structure": "a measured one from the Crystallography Open Database"}, "values": {"lowest_optical_vibration_at_Γ_in_cm⁻¹": 30, "highest_vibration_at_Γ_without_the_longitudinal_shift_in_cm⁻¹": 357}, "notes_on_the_results": {"notes": ["Optical vibrations at Γ in cm⁻¹, each with the element that has the largest share of its kinetic energy: 30 (52% Bi), 38 (90% Cu), 39 (80% Cu), 39 (54% Cu), 44 (54% Bi), 46 (49% Cu), 48 (68% Bi), 48 (62% Bi), 49 (83% Bi), 53 (59% Bi), 54 (45% Cu), 57 (75% Cu), 61 (91% Cu), 61 (72% Cu), 62 (71% Cu), 62 (64% Cu), 63 (73% Cu), 65 (71% Cu), 65 (77% Cu), 66 (66% Cu), 68 (54% Cu), 69 (63% Cu), 73 (69% Bi), 73 (47% Cu), 75 (76% Cu), 80 (68% Cu), 82 (60% Cu), 85 (71% Cu), 89 (71% Cu), 89 (77% Cu), 93 (84% Cu), 100 (89% Cu), 102 (82% Cu), 103 (83% Cu), 108 (84% Cu), 121 (73% Cu), 123 (62% Cu), 129 (69% Cu), 134 (88% Cu), 138 (84% Cu), 141 (84% Cu), 147 (82% Cu), 155 (77% Cu), 158 (80% Cu), 159 (77% Cu), 218 (77% S), 219 (67% S), 219 (80% S), 221 (73% S), 232 (78% S), 235 (68% S), 235 (67% S), 237 (70% S), 241 (82% S), 243 (77% S), 252 (82% S), 252 (73% S), 265 (84% S), 266 (88% S), 267 (79% S), 268 (81% S), 276 (90% S), 277 (86% S), 281 (91% S), 287 (87% S), 298 (90% S), 299 (88% S), 309 (82% S), 309 (90% S), 313 (80% S), 319 (90% S), 321 (91% S), 322 (90% S), 322 (87% S), 323 (84% S), 338 (87% S), 341 (92% S), 353 (86% S), 354 (85% S), 355 (86% S), 357 (83% S). In a polar crystal these are the transverse frequencies.", "Each element's frequency in cm⁻¹, if one of its atoms moved in every primitive cell, all in step, with the other atoms held, as a root mean square over sites and directions: Bi 96, Cu 138 and S 266. The root mean square of all the frequencies at Γ, with the three acoustic ones as zero, is 200 cm⁻¹."]}, "run_times": {"this_calculation": ["Our DFT code, r²SCAN+rVV10 finite-difference Γ-point phonons with their ground state, 2 runs (28 atoms): 22 min (48 k-points) and 49 min (180 k-points) on 16 vCPUs."]}}